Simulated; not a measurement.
{"material": "Os on GaN(000-1)", "family": "contacts to nitride semiconductors", "design": {"semiconductor": "GaN", "face": "(000-1)", "contact": "Os"}, "name": "Os on GaN(000-1)", "semiconductor": "GaN", "semiconductor_face": "(000-1)", "contact": "Os", "contact_structure": "hcp", "contact_space_group": "P6_3/mmc", "spin": "none, so any magnetic order is left out", "terminating_element": null, "segregated_element": null, "method": "Periodic cells of alternating semiconductor and contact, each with two interfaces and its own orientation of the contact, which takes the strain. The learned potential PET-MAD chose each cell's endings and arrangement. Our DFT code then relaxed all but the semiconductor's middle in r²SCAN (PAW, 480 eV). A barrier joins r²SCAN's Fermi level to the bulk's HSE06 band edges through the electrostatic potential in that middle, with spin–orbit coupling in the valence edge. It is the named face's, and the interface energy is the mean of that face's and the opposite one's. The interface energy is against the bulk semiconductor and the strained contact, whose strain energy is the learned potential's, at the chemical potentials given, which are in the middle of any range that is left free, and against the pure element for any added atoms. That with no reservoir has each cell at the potentials that favour it least, of those that the two crystals allow. A relaxation has settled once its forces are under 0.12 eV/Å and the next step promises under 0.03 eV, or once they are under 0.35 eV/Å and two steps have gained under 0.03 eV.", "check_against_measurements": {"summary": "This method failed its comparison with measurements on such contacts. Against published electron barriers of 13 contacts on GaN and AlN, it was 1.16 eV off (root mean square), though studies of n-type and p-type layers differ by more than that among themselves. Within one study, the difference between two contacts was 1.00 eV off, which is worse than the 0.42 eV of predicting none. AlGaN₂, BN, most compounds and interface energies are unchecked. That comparison came before the search was made to favour stoichiometric faces, and a rerun of most of its cases was still worse than predicting none. The calculated gaps of GaN and AlN are 3.15 and 5.61 eV, against a measured 3.43 (Liu et al., MRS Proceedings) and 6.02 (Physical Review B 82, 075208, 2010). So these values are this method's, and aren't known to be a real contact's.", "properties": {}}, "notes": ["with one cell, the barrier is that of the arrangement found, and another search could give a different one", "on this polar face the barrier is rough, as the potential's slope in the semiconductor's middle is followed in a straight line to the face", "every interface is clean and at 0 K; the search lets the outer 3 to 4 Å of each crystal mix, which for a reactive metal can take up most or all of the contact, as that may be only 11 Å thick", "the search is short and can miss the lowest arrangement, and the barriers have no image lowering or band bending", "the k-mesh is shifted to leave out the zone's centre, so states at a band's very edge aren't sampled; a negative barrier means that the Fermi level lies in the band, and its size is rough", "VASP supplied the band edges' small steps from the k-mesh to the true extrema, and the spin–orbit shift", "in choosing the cells, any more or less N than a stoichiometric face has was priced at whichever end of the semiconductor's range of chemical potentials favours it least", "the search could add or remove outer atoms, so the element that meets the contact needn't be the one that usually ends this face"], "electron_barrier_eV": 1.21, "hole_barrier_eV": 1.94, "hse06_band_gap_eV": 3.15, "interface_energy_J_per_m2": 2.89, "interface_energy_with_no_reservoir_J_per_m2": 2.89, "values_are": "means over the cells", "cells_without_a_result": 0, "barrier_standard_error_eV": 0.27, "barrier_standard_error_is": "from the 0.27 eV by which such a contact's cells usually scatter", "chemical_potentials_against_the_elements_eV": {"Ga": -0.65, "N": -0.65, "Os": 0.0}, "cells": [{"contact_face": "(0001)", "contact_strains_percent": [0.9, 0.9], "area_angstrom2": 26.4, "formula": "Ga27N27Os32", "electron_barrier_eV": 1.21, "hole_barrier_eV": 1.94, "interface_energy_J_per_m2": 2.89, "rough_electron_barrier_at_the_opposite_face_eV": 1.96, "k_mesh": [6, 6, 1], "largest_force_eV_per_angstrom": 0.087, "relaxation_settled": true, "thickest_mixed_layer_angstrom": 0.0, "contact_atoms": 32, "contact_atoms_over_3.6_angstrom_from_the_semiconductors": 24, "structure_from_the_learned_potential": {"lattice_angstrom": [[4.783, 2.761, 0.0], [-4.783, 2.761, 0.0], [0.789, 0.437, 41.02]], "species": ["Os", "Os", "Os", "Os", "Os", "Os", "Os", "Os", "Ga", "Ga", "Ga", "N", "N", "N", "Ga", "Ga", "Ga", "N", "N", "N", "Ga", "Ga", "Ga", "N", "N", "N", "Ga", "Ga", "Ga", "N", "N", "N", "Ga", "Ga", "Ga", "N", "N", "N", "Ga", "Ga", "Ga", "N", "N", "N", "Ga", "Ga", "Ga", "N", "N", "N", "Ga", "Ga", "Ga", "N", "N", "N", "Ga", "Ga", "Ga", "N", "N", "N", "Os", "Os", "Os", "Os", "Os", "Os", "Os", "Os", "Os", "Os", "Os", "Os", "Os", "Os", "Os", "Os", "Os", "Os", "Os", "Os", "Os", "Os", "Os", "Os"], "cartesian_positions_angstrom": [[0.818, 4.16, -15.327], [3.188, 2.782, -15.328], [0.81, 1.419, -15.328], [-1.582, 2.787, -15.317], [-4.771, 2.788, -13.258], [0.042, 2.78, -13.215], [2.396, 1.435, -13.216], [2.385, 4.15, -13.216], [-1.595, 2.757, -10.768], [1.596, 2.757, -10.755], [4.782, 2.758, -10.709], [-0.002, 3.66, -10.055], [-1.608, 0.926, -10.051], [1.61, 0.923, -10.052], [-0.001, 3.67, -8.095], [-1.601, 0.922, -8.094], [1.601, 0.92, -8.094], [-0.001, -0.004, -7.474], [1.593, 2.758, -7.458], [-1.595, 2.758, -7.456], [-1.594, 2.76, -5.504], [0.0, -0.001, -5.513], [1.594, 2.76, -5.505], [-3.19, 3.68, -4.872], [3.189, 3.679, -4.872], [-0.0, 3.682, -4.871], [-3.188, 3.682, -2.917], [3.188, 3.682, -2.917], [0.0, 3.682, -2.917], [-1.594, 2.761, -2.277], [0.0, 0.0, -2.277], [1.594, 2.761, -2.277], [-1.594, 2.761, -0.32], [0.0, 0.0, -0.32], [1.594, 2.761, -0.32], [-3.188, 3.682, 0.32], [3.188, 3.682, 0.32], [0.0, 3.682, 0.32], [-3.188, 3.682, 2.277], [3.188, 3.682, 2.277], [0.0, 3.682, 2.277], [-1.594, 2.761, 2.917], [0.0, 0.0, 2.917], [1.594, 2.761, 2.917], [-1.593, 2.764, 4.865], [0.002, 0.003, 4.865], [1.595, 2.764, 4.865], [-3.188, 3.685, 5.51], [3.19, 3.683, 5.51], [-0.0, 3.684, 5.51], [-1.59, 0.922, 7.456], [1.595, 0.928, 7.457], [-0.002, 3.684, 7.457], [-1.601, 2.76, 8.099], [1.594, 2.773, 8.099], [-4.775, 2.761, 8.1], [-1.608, 2.752, 10.05], [1.593, 2.787, 10.051], [-4.76, 2.758, 10.053], [1.604, 0.966, 10.691], [3.222, 3.661, 10.693], [-0.037, 3.67, 10.692], [1.602, 1.652, 12.758], [3.827, 3.318, 12.76], [-0.627, 3.321, 12.76], [-3.178, 1.843, 12.884], [-1.589, 4.605, 14.854], [0.83, 3.181, 14.897], [0.752, 0.46, 14.898], [-1.565, 1.889, 14.9], [-3.183, 1.843, 17.056], [-0.807, 0.463, 17.062], [-0.783, 3.237, 17.063], [1.606, 1.829, 17.062], [0.808, 3.222, 19.213], [-1.59, 4.606, 19.22], [-1.59, 1.85, 19.212], [-3.986, 3.221, 19.213], [-3.184, 1.844, 21.37], [-0.794, 0.464, 21.372], [-0.79, 3.224, 21.37], [1.597, 1.841, 21.372], [0.799, 3.226, 23.523], [-1.59, 4.602, 23.523], [-1.589, 1.846, 23.523], [-3.982, 3.224, 23.528]]}, "structure_relaxed_in_r2scan": {"lattice_angstrom": [[4.783, 2.761, 0.0], [-4.783, 2.761, 0.0], [0.788, 0.428, 40.956]], "species": ["Os", "Os", "Os", "Os", "Os", "Os", "Os", "Os", "Ga", "Ga", "Ga", "N", "N", "N", "Ga", "Ga", "Ga", "N", "N", "N", "Ga", "Ga", "Ga", "N", "N", "N", "Ga", "Ga", "Ga", "N", "N", "N", "Ga", "Ga", "Ga", "N", "N", "N", "Ga", "Ga", "Ga", "N", "N", "N", "Ga", "Ga", "Ga", "N", "N", "N", "Ga", "Ga", "Ga", "N", "N", "N", "Ga", "Ga", "Ga", "N", "N", "N", "Os", "Os", "Os", "Os", "Os", "Os", "Os", "Os", "Os", "Os", "Os", "Os", "Os", "Os", "Os", "Os", "Os", "Os", "Os", "Os", "Os", "Os", "Os", "Os"], "cartesian_positions_angstrom": [[0.815, 4.182, -15.317], [3.198, 2.784, -15.321], [0.802, 1.417, -15.316], [-1.585, 2.792, -15.325], [-4.78, 2.791, -13.252], [0.023, 2.792, -13.223], [2.388, 1.434, -13.221], [2.392, 4.161, -13.22], [-1.596, 2.757, -10.767], [1.6, 2.756, -10.773], [4.785, 2.758, -10.716], [0.001, 3.661, -10.057], [-1.604, 0.926, -10.05], [1.609, 0.923, -10.048], [0.001, 3.667, -8.106], [-1.602, 0.923, -8.103], [1.605, 0.922, -8.102], [0.001, -0.004, -7.472], [1.595, 2.759, -7.451], [-1.593, 2.759, -7.449], [-1.594, 2.76, -5.506], [0.0, -0.002, -5.518], [1.594, 2.76, -5.507], [-3.19, 3.68, -4.866], [3.19, 3.679, -4.866], [0.001, 3.682, -4.865], [-3.188, 3.682, -2.917], [3.188, 3.682, -2.917], [0.0, 3.682, -2.917], [-1.594, 2.761, -2.277], [0.0, 0.0, -2.277], [1.594, 2.761, -2.277], [-1.594, 2.761, -0.32], [0.0, 0.0, -0.32], [1.594, 2.761, -0.32], [-3.188, 3.682, 0.32], [3.188, 3.682, 0.32], [0.0, 3.682, 0.32], [-3.188, 3.682, 2.277], [3.188, 3.682, 2.277], [0.0, 3.682, 2.277], [-1.594, 2.761, 2.917], [0.0, 0.0, 2.917], [1.594, 2.761, 2.917], [-1.594, 2.764, 4.87], [0.001, 0.003, 4.869], [1.595, 2.765, 4.87], [-3.188, 3.686, 5.511], [3.19, 3.684, 5.511], [-0.001, 3.685, 5.511], [-1.591, 0.924, 7.464], [1.595, 0.931, 7.464], [-0.002, 3.686, 7.464], [-1.6, 2.763, 8.103], [1.594, 2.776, 8.104], [-4.775, 2.764, 8.104], [-1.603, 2.764, 10.062], [1.594, 2.784, 10.065], [-4.77, 2.766, 10.064], [1.602, 0.962, 10.702], [3.214, 3.673, 10.706], [-0.029, 3.681, 10.705], [1.602, 1.645, 12.788], [3.834, 3.319, 12.793], [-0.631, 3.321, 12.793], [-3.178, 1.83, 12.882], [-1.59, 4.605, 14.867], [0.827, 3.183, 14.889], [0.766, 0.449, 14.89], [-1.574, 1.877, 14.892], [-3.179, 1.836, 17.029], [-0.798, 0.459, 17.036], [-0.784, 3.234, 17.032], [1.609, 1.827, 17.032], [0.794, 3.218, 19.2], [-1.601, 4.6, 19.2], [-1.598, 1.843, 19.2], [-3.992, 3.22, 19.2], [-3.174, 1.842, 21.332], [-0.785, 0.458, 21.332], [-0.783, 3.221, 21.332], [1.606, 1.842, 21.334], [0.795, 3.226, 23.5], [-1.595, 4.598, 23.496], [-1.592, 1.841, 23.497], [-3.988, 3.222, 23.499]]}}], "run_times": ["structure search with the learned potential PET-MAD, 2 runs (86 to 198 atoms): 496 to 912 s each on 16 vCPUs (AMD EPYC).", "r²SCAN relaxation in our DFT code (86 atoms): 158 s on 16 vCPUs (AMD EPYC).", "r²SCAN single point in our DFT code (86 atoms): 336 s on 16 vCPUs (Intel Xeon)."]}